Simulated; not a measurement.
{"formula": "Ag2WO4", "space_group": "Fd-3m", "property": "an insulator's quasiparticle gap, with spin–orbit coupling", "method": {"name": "G₀W₀ with spin–orbit coupling, starting from the crystal as relaxed in r²SCAN", "program": "dft", "run_in": "G₀W₀ with spin–orbit coupling", "as_run": ["G₀W₀ from r²SCAN, by the DFT code, on the structure that r²SCAN relaxed in the DFT code, with the screening's full dependence on frequency and without phonons. Each band edge is then moved as spin–orbit coupling moves it in r²SCAN."], "by_quantity": ["band gap, least direct gap: G₀W₀ from r²SCAN, plus r²SCAN's shift by spin–orbit coupling"], "in_general": "One step of many-body perturbation theory corrects the band edges, usually r²SCAN's. With elements beyond Ni, each then moves as spin–orbit coupling moves it in r²SCAN. Excitons and phonons are left out. On 23 heavy-atom crystals it missed measured gaps by 0.2 eV on average and 0.9 at worst, mostly too wide. Beyond those, CsF's was 0.8 too narrow. Those tests extrapolated the basis, where this calculation takes the DFT code's correction for it, and their errors needn't hold where compact d or f levels form a band edge. The DFT code calculates the quasiparticle levels, and r²SCAN's with and without the coupling. Our own scripts extrapolate the first in k-points, apply the DFT code's correction for the incomplete basis, interpolate them onto the crystal's denser bands, and add the coupling's effect.", "caveats": ["No parameter was fitted to measurement, but r²SCAN is G₀W₀'s usual start here because it came nearest to measured gaps in tests, which may have included this crystal."]}, "notes": ["G₀W₀ from r²SCAN, by the DFT code, on the structure that r²SCAN relaxed in the DFT code, with the screening's full dependence on frequency and without phonons. Each band edge is then moved as spin–orbit coupling moves it in r²SCAN."], "caution": "Some of these results are doubtful; see the notes after them.", "values": {"band_gap_by_G₀W₀_plus_r²SCAN's_shift_by_spin–orbit_coupling_in_eV": 3.76, "least_direct_gap_by_G₀W₀_plus_r²SCAN's_shift_by_spin–orbit_coupling_in_eV": 3.76, "excess_of_the_least_direct_gap_over_the_band_gap_by_G₀W₀_plus_r²SCAN's_shift_by_spin–orbit_coupling_in_eV": 0}, "structure": {"origin_choice": 2, "cell": {"a": 9.345}, "sites": [["Ag", "16c", 0, 0, 0], ["W", "8b", 0.375, 0.375, 0.375], ["O", "32e", 0.2646, 0.2646, 0.2646]], "relaxed_in": "r²SCAN", "starting_structure": "a calculated one from the Open Quantum Materials Database"}, "notes_on_the_results": {"notes": ["Band gap in G₀W₀, with spin–orbit coupling: 3.76 eV, direct, at Γ. Without the coupling the band gap is 3.85 eV. The steps and the error that follow are of that gap.", "In r²SCAN, G₀W₀'s two edge states lie 2.11 eV apart. With bare exact exchange in place of r²SCAN's exchange and correlation they would lie 11.8 eV apart, so screening takes back 8.0 eV. The quasiparticles' weights Z are 0.76 at the top and 0.82 at the bottom.", "Convergence: 27 k-points, with the screening and the empty bands cut off at 100 eV, give an unconverged 3.08 eV between the final edge states. Extrapolating the mesh, from 16 and 27 points, changes that by 0.00 eV. The DFT code's own correction for the incomplete basis, taken from two further runs on that finer mesh, one without it and one with it and with the program's own choice of bands and screening cutoff, changes those states' separation by +0.77 eV. The numerical error is about ±0.31 eV, mostly from the basis. That error's share from the basis isn't measured for this crystal, but is taken as 40% of the correction, and at least 0.25 eV.", "The compact d levels of Ag converge very slowly with the basis in GW, so where they form a band edge, the gap rests on the DFT code's correction for that basis, and may be off by a few tenths of an eV."], "on_the_method": {"caveats": ["The compact d levels of Ag converge very slowly with the basis in GW, so where they form a band edge, the gap rests on the DFT code's correction for that basis, and may be off by a few tenths of an eV.", "The numerical error is about ±0.31 eV, mostly from the basis. That error's share from the basis isn't measured for this crystal, but is taken as 40% of the correction, and at least 0.25 eV."], "uncertainty_of_the_calculation": {"band gap": "0.31 eV"}}}, "run_times": {"this_calculation": ["G₀W₀@r²SCAN quasiparticle energies with their ground state, 2 runs (14 atoms, 539 bands, 100 eV screening cutoff): 19 s (16 k-points) and 32 s (3×3×3 k-mesh) on 4 vCPUs (AMD EPYC).", "G₀W₀@r²SCAN quasiparticle energies without the basis correction, with their ground state (14 atoms, 3×3×3 k-mesh, 539 bands, 100 eV screening cutoff): 27 s on 4 vCPUs (Intel Xeon).", "G₀W₀@r²SCAN quasiparticle energies with the basis correction, with their ground state (14 atoms, 3×3×3 k-mesh, 378 bands, 101 eV screening cutoff): 25 s on 4 vCPUs (Intel Xeon).", "r²SCAN single point with band energies (14 atoms, 4×4×4 k-mesh, bands at 4 k-points): 9 s on 4 vCPUs (AMD EPYC).", "r²SCAN+SOC single point with band energies (14 atoms, 4×4×4 k-mesh, with a search for the band edges over many further k-points): 7 s on 16 vCPUs (AMD EPYC).", "Together these used 9.3 vCPU-minutes."]}}